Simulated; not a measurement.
{"formula": "MoSe2", "space_group": "P6_3/mmc", "property": "Seebeck coefficient against doping and temperature", "of": {"carriers": "holes"}, "method": {"name": "Boltzmann equation at a constant relaxation time, on HSE06's bands with spin–orbit coupling, as our own script fitted them to its levels and r²SCAN's", "program": "The DFT code and BoltzTraP2 26.3.1", "known_error": "In our only tests with gaps over 1 eV in r²SCAN, on three oxides and TiCoSb, whose gaps reach 2.2 eV, it fell short of all 14 measured coefficients, typically by a third. Our checks add no k-points between the lines that a note describes, so a value can occasionally be off by several times what they show, above all where many bands cross near an edge, as in a supercell."}, "notes": ["Each mass is that of one parabolic band with as many holes and the same conductivity or Seebeck coefficient.", "The values without an axis are for grains of all orientations side by side.", "While one sign of carrier conducts, the coefficient depends on how the relaxation time changes with energy, and not on its length. The second set of values has scattering in proportion to the density of states, which in doped crystals missed measurements by more, nearly always falling short, and sometimes had the wrong sign.", "Doping only moves the Fermi level in the static crystal's bands, which is crude at 10²¹ per cm³. Phonon drag and polarons are left out, and whether the crystal can be so doped or so heated isn't calculated.", "The remaining notes are on the crystal's structure and ground state.", "A real form can lie above another if it is made at high pressure or temperature. DFT can also misrank two forms, as r²SCAN puts rutile above anatase, and hcp Co above bcc."], "caution": "Some of these results are doubtful; see the notes after them.", "structure": {"cell": {"a": 3.309, "c": 13.224}, "sites": [["Mo", "2b", 0, 0, 0.25], ["Se", "4f", "1/3", "2/3", 0.1248]], "relaxed_in": "r²SCAN+rVV10", "starting_structure": "a calculated one from the Materials Project"}, "values": {"net_doping_per_cm3": [1e+18, 1e+19, 1e+20, 1e+21], "seebeck_coefficient_microvolt_per_K": {"300 K": [478, 282, 114, 47], "600 K": [583, 386, 204, 86], "900 K": [655, 459, 270, 122]}, "seebeck_coefficient_with_scattering_by_density_of_states_microvolt_per_K": {"300 K": [432, 238, 78, 22], "600 K": [518, 321, 136, 29], "900 K": [571, 373, 183, 45]}, "seebeck_coefficient_by_axis_microvolt_per_K": {"a": {"300 K": [478, 283, 115, 50], "600 K": [587, 391, 210, 93], "900 K": [664, 468, 280, 130]}, "c": {"300 K": [477, 282, 113, 34], "600 K": [573, 376, 190, 63], "900 K": [631, 435, 244, 93]}}, "conductivity_over_relaxation_time_1e18_per_ohm_m_s": {"300 K": [0.032, 0.32, 3.2, 30], "600 K": [0.032, 0.32, 3.1, 29], "900 K": [0.031, 0.31, 3.0, 28]}, "conductivity_over_relaxation_time_by_axis_1e18_per_ohm_m_s": {"a": {"300 K": [0.033, 0.33, 3.3, 35], "600 K": [0.033, 0.33, 3.3, 34], "900 K": [0.033, 0.33, 3.3, 32]}, "c": {"300 K": [0.03, 0.3, 2.9, 20], "600 K": [0.028, 0.28, 2.8, 19], "900 K": [0.026, 0.25, 2.5, 18]}}, "undoped_seebeck_coefficient_microvolt_per_K": {"900 K": -86}, "undoped_seebeck_coefficient_with_scattering_by_density_of_states_microvolt_per_K": {"900 K": 588}, "undoped_seebeck_coefficient_by_axis_microvolt_per_K": {"a": {"900 K": -62}, "c": {"900 K": null}}, "undoped_conductivity_over_relaxation_time_1e18_per_ohm_m_s": {"900 K": 0.0016}, "undoped_conductivity_over_relaxation_time_by_axis_1e18_per_ohm_m_s": {"a": {"900 K": 0.0017}, "c": {"900 K": 0.0014}}, "undoped_carriers_of_each_sign_per_cm3": {"900 K": 2.5e+16}, "fermi_level_below_the_valence_band_top_eV": {"300 K": [-0.08, -0.01, 0.08, 0.31], "600 K": [-0.21, -0.09, 0.05, 0.3], "900 K": [-0.38, -0.2, 0.0, 0.28]}, "conductivity_mass_in_electron_masses": {"300 K": [0.88, 0.88, 0.89, 0.93], "600 K": [0.89, 0.89, 0.9, 0.97], "900 K": [0.92, 0.92, 0.93, 1.0]}, "seebeck_mass_in_electron_masses": {"300 K": [0.88, 0.89, 0.91, 1.6], "600 K": [1.0, 1.0, 1.1, 1.5], "900 K": [1.2, 1.2, 1.2, 1.5]}, "highest_power_factor_over_relaxation_time_1e10_W_per_m_K2_s": {"300 K": 7.4, "600 K": 22, "900 K": 41}, "doping_at_that_power_factor_per_cm3": {"300 K": 7e+20, "600 K": 8e+20, "900 K": 1e+21}, "seebeck_coefficient_at_that_power_factor_microvolt_per_K": {"300 K": 58, "600 K": 96, "900 K": 122}, "with_a_coefficient_of_at_least_100_microvolt_per_K": {"highest_power_factor_over_relaxation_time_1e10_W_per_m_K2_s": {"300 K": 4.1, "600 K": 22}, "doping_at_that_power_factor_per_cm3": {"300 K": 1e+20, "600 K": 7e+20}, "seebeck_coefficient_at_that_power_factor_microvolt_per_K": {"300 K": 100, "600 K": 102}}, "gap_of_these_bands_eV": 1.46}, "ground_state": {"method": "r²SCAN+rVV10", "program": "dft", "energy_above_hull_meV_per_atom": 6, "magnetic_order": "none"}, "notes_on_the_results": {"notes": ["The bands are r²SCAN's, corrected by a fit to HSE06's own levels at 40 k-points. Near the edges the fit misses a point that is left out of it by about 4 meV, on average.", "The bands have a gap of 1.46 eV, against a gap of 1.07 eV in r²SCAN with spin–orbit coupling.", "The sums count the calculated bands' states within 1.2 eV of the band edges, with BoltzTraP2's limit on the Fermi function's argument (fd._FD_XMAX) set to 60. For the second set, our script finds the mean squared velocity at each energy in bins of 0.005 meV, on up to eight randomly shifted k-meshes.", "BoltzTraP2 interpolated the bands from 315 k-points that symmetry leaves distinct, and misses further points near the edges by about 1 meV. The crystal's lattice planes lie up to 13.2 Å apart, so each k-point near a band edge was put on a line of 12 across the zone, at right angles to those planes. As a check, the sums were repeated with lines of half as many, and with a Fourier series that is smoother from one line to the next, each time with other random shifts. That changes the given tables of Seebeck coefficients and conductivities by 5% or less, with a coefficient's size taken as at least 86 μV/K and at most 500. Any that it changes by over 5%, or doesn't give, is null, as is an axis's coefficient wherever its conductivity is. So is any mass or power factor that rests on one, or itself changes by over 10%, or whose best doping isn't settled.", "The undoped values hang on the gap, and the coefficient above all on the assumption that electrons and holes have the same relaxation time. At 900 K the two sets disagree even in its sign, so the bands alone don't settle it. At 900 K they hold only for a perfect crystal, since a real one's defects can outnumber so few carriers. At 300 and 600 K so few carriers cross the gap that they aren't given.", "The highest power factor is sought among the dopings of 10¹⁷ to 10²¹ per cm³ that give the coefficient the carriers' own sign, and leave the Fermi level within 0.5 eV of the gap. At 900 K it is still rising at one of those limits. At 300 and 600 K its coefficient is under 100 μV/K in size, so the carriers' own conduction of heat would leave a poor thermoelectric.", "The remaining notes are on the crystal's structure and ground state.", "The crystal lies 6 meV per atom above another structure of this formula, one from the Materials Project in space group R3m.", "At its size, the gap in r²SCAN+rVV10 is typically 20 to 40% too narrow, by our tests, and can be under half the real one."]}, "run_times": {"this_property": ["r²SCAN single point, 2 runs (6 atoms): 4 s (98 k-points) and 5 s (363 k-points) on 4 vCPUs (Intel Xeon).", "r²SCAN single point with band energies, 3 runs (6 atoms, 98 k-points): from 3 s (bands at 22 k-points) to 7 s (bands at 70 k-points) on 4 vCPUs (Intel Xeon 6975P-C), summing to 13 s.", "r²SCAN+SOC single point with band energies, 3 runs (6 atoms, 98 k-points): from 12 s (bands at 10 k-points) to 19 s (bands at 32 k-points) on 4 vCPUs (AMD EPYC), summing to 45 s.", "r²SCAN+SOC single point with band energies, 3 runs (6 atoms, 98 k-points): from 13 s (bands at 111 k-points) to 33 s (bands at 102 k-points) on 16 vCPUs, summing to 79 s.", "Gaussian-process model of a hybrid's correction to the bands, 3 runs: 1 s each on 4 vCPUs (AMD EPYC), summing to 3 s.", "HSE06+SOC single point with band energies, 2 runs (6 atoms, 50 k-points, light settings): 48 s (bands at 12 k-points) and 51 s (bands at 18 k-points) on 16 vCPUs (AMD EPYC).", "BoltzTraP2, band interpolation and Boltzmann transport, 3 runs (6 atoms, 7 bands): from 28 s (198 irreducible k-points) to 30 s (315 irreducible k-points) on 4 vCPUs (Intel Xeon), summing to 87 s.", "Together these used 58 vCPU-minutes."]}}